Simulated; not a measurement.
{"formula": "Dy2TiO5", "space_group": "Pnma", "property": "electric field gradients and quadrupole couplings", "method": {"name": "r²SCAN", "program": "our DFT code", "known_error": "In our tests on 74 crystals, 83 quadrupole couplings of various elements lay typically 10% from the measured ones, and within 25% four times in five, though small ones can be far off."}, "notes": ["The gradients are for atoms at rest. Vzz is the tensor's principal value of largest size. A coupling is the size of eQVzz/h, for the isotope's tabulated quadrupole moment Q (Stone, IAEA, INDC(NDS)-0833, 2021). A site's number counts its element's sites in the structure's order.", "Any hyperfine field from the 4f moments of Dy is left out.", "The remaining notes are on the crystal's structure and ground state.", "Dy is calculated as trivalent, with its 4f electrons held in the core, so their moment and levels are left out. Its PAW file is pslibrary's, regenerated with an added f projector that was set by agreement with VASP.", "The gap in r²SCAN is usually too narrow, but the 4f levels that are left out, above all Pr's and Tb's, can really lie inside a wide gap, and make the real one narrower still."], "caution": "Some of these results are doubtful; see the notes after them.", "values": {"sites": {"Dy1": {"Vzz_1e21_V_per_m2": null}, "Dy2": {"Vzz_1e21_V_per_m2": null}, "Ti": {"Vzz_1e21_V_per_m2": -4.81, "asymmetry": 0.03, "Vzz_axis": "towards a neighbouring O", "isotope": "49Ti", "quadrupole_coupling_size_MHz": 28.7, "highest_NQR_line_MHz": 6.15}, "O1": {"Vzz_1e21_V_per_m2": -1.26, "asymmetry": 0.91, "isotope": "17O", "quadrupole_coupling_size_MHz": 0.778, "highest_NQR_line_MHz": 0.209}, "O2": {"Vzz_1e21_V_per_m2": -2.06, "asymmetry": 0.65, "isotope": "17O", "quadrupole_coupling_size_MHz": 1.27, "highest_NQR_line_MHz": 0.357}, "O3": {"Vzz_1e21_V_per_m2": -2.07, "asymmetry": 0.84, "isotope": "17O", "quadrupole_coupling_size_MHz": 1.28, "highest_NQR_line_MHz": 0.348}, "O4": {"Vzz_1e21_V_per_m2": -3.63, "asymmetry": 0.72, "isotope": "17O", "quadrupole_coupling_size_MHz": 2.25, "highest_NQR_line_MHz": 0.623}, "O5": {"Vzz_1e21_V_per_m2": 1.58, "asymmetry": 0.79, "isotope": "17O", "quadrupole_coupling_size_MHz": 0.976, "highest_NQR_line_MHz": 0.267}}}, "structure": {"cell": {"a": 10.326, "b": 3.681, "c": 11.233}, "sites": [["Dy", "4c", 0.1159, 0.25, 0.2237], ["Dy", "4c", 0.1364, 0.25, 0.5559], ["Ti", "4c", 0.1734, 0.25, 0.8809], ["O", "4c", 0.006, 0.25, 0.846], ["O", "4c", 0.2242, 0.25, 0.043], ["O", "4c", 0.2557, 0.25, 0.7297], ["O", "4c", 0.264, 0.25, 0.3836], ["O", "4c", 0.4937, 0.25, 0.105]], "relaxed_in": "r²SCAN", "starting_structure": "a calculated one from the Materials Project"}, "ground_state": {"method": "r²SCAN", "program": "our DFT code", "energy_above_hull_meV_per_atom": 0, "magnetic_order_without_4f_moments": "none"}, "notes_on_the_results": {"notes": ["In 10²¹ V/m², Vzz comes out as +11.0 (asymmetry 0.04) at Dy1 and +11.6 (asymmetry 0.15) at Dy2. That isn't given as a value, since the 4f electrons are frozen as a round shell, which leaves out their own gradient.", "Among the atoms of Ti, Vzz lies along 2 different directions.", "Where the asymmetry is near 1, Vzz's sign and axis say little.", "The remaining notes are on the crystal's structure and ground state.", "Learned potentials relaxed some other structures of this formula and put them higher, and DFT didn't calculate them, so one may still be lower."]}, "run_times": {"this_property": ["Our DFT code, r²SCAN single point with electric field gradients (32 atoms, 90 k-points): 14 s on 16 vCPUs (AMD EPYC)."]}}